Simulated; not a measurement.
{"formula": "K2LiGaF6", "space_group": "Fm-3m", "property": "point defect", "of": {"defect": "Mg on Li's site"}, "method": {"name": "DD-RSH-CAM supercell at one k-point, with the atoms held where r²SCAN left them after a search in PBEsol, and corrected for its size", "program": "VASP 6.6.1, with our DFT code for the band gap and the permittivities, and pydefect 0.10.1 for the correction", "known_error": "Seventeen donors' levels were 0.19 eV from measured ones on average, but the six deeper than 0.1 eV were 0.4 off and the worst 1.7."}, "notes": ["Charges from +1 to −1 were calculated, in a supercell of 60 atoms whose images lie 9.7 Å apart. There, at one mean-value k-point, away from Γ, VASP relaxed ten defect structures with PBEsol, and then, with r²SCAN, the best at each charge that the defect held. A relaxation stops, often at its first step in the second functional, once it is predicted to gain under 4 meV more in the first or 8 meV in the second, and that gain is counted. One that runs out of steps may have up to 50 meV left. The size correction (after Kumagai and Oba) uses a static permittivity of 7.3.", "VASP then ran DD-RSH-CAM on four of the defect's structures and on the perfect cell, with the atoms held. Those are the states that were stable in r²SCAN or might become so, and the hybrid hasn't tested any other charge. The valence-band top is the perfect cell's highest level, moved by r²SCAN's step from its k-point to the true top, and the gap of 13.4 eV is DD-RSH-CAM's by our DFT code. DD-RSH-CAM's share of exact exchange falls from 100% at short range to 48% at long range, which is the inverse of the crystal's electronic permittivity, and is half way between at 0.3 Å.", "This Mg has its usual valence at a charge of +1, so at −1 the last electrons may be trapped on the host's atoms beside it, or lie in its own 3s shell. Only the nearest neighbours are listed, so longer bonds may be left out.", "In our tests on seven alkali halides, DD-RSH-CAM's gap was within 0.45 eV of the measured one in five, and 0.8 and 1.3 eV too wide in the two fluorides. So this gap may be too wide, and levels may lie nearer one edge or both than is given.", "The remaining notes are on the crystal's structure and ground state.", "The gap of a halide in r²SCAN is typically 25 to 35% too narrow, by our tests."], "caution": "Some of these results are doubtful; see the notes after them.", "values": {"host_band_gap_eV": 13.44, "stable_charges": [1, -1], "transition_levels": [{"charges": "+1/-1", "above_valence_band_eV": 10.91, "below_conduction_band_eV": 2.54}]}, "structure": {"cell": {"a": 7.926}, "sites": [["K", "8c", 0.25, 0.25, 0.25], ["Li", "4a", 0, 0, 0], ["Ga", "4b", 0.5, 0.5, 0.5], ["F", "24e", 0.2604, 0, 0]], "relaxed_in": "r²SCAN", "starting_structure": "a calculated one from the Materials Project"}, "ground_state": {"method": "r²SCAN", "program": "our DFT code", "energy_above_hull_meV_per_atom": 0, "magnetic_order": "none"}, "notes_on_the_results": {"notes": ["As the Fermi level rises through the gap, the defect's charge goes from +1 to −1. (+1/−1) lies 10.91 eV above the valence-band top and 2.54 eV below the conduction-band bottom. It takes more than one electron at once (negative U), and there the charge 0 lies 0.74 eV higher.", "Counting from the valence-band top, the study from r²SCAN's energies, in HSE06's gap of 9.0 eV, has (+1/0) at 6.88 eV; (0/−1) unsettled at 8.46 eV. That puts (+1/0) 2.15 eV below HSE06's conduction-band bottom. That study's energy at a charge of 0 isn't plain r²SCAN's, whose self-interaction tends to spread a carrier. The trapped electron's energy is taken from its orbital, as calculated in the same structure without that carrier. Not all of that study's levels are settled.", "At a charge of +1, it has 6 F at 1.99 Å, where Li had 6 F at 2.06 Å. At a charge of −1, it has 6 F at 1.82 to 2.01 Å, where Li had 6 F at 2.06 Å.", "At a charge of −1, DD-RSH-CAM leaves a force of 1.0 eV/Å, net of any in the perfect cell, on an atom, so that state might gain up to some tenths of an eV by relaxing. With self-interaction taken out, the study in r²SCAN traps an electron 2.15 eV from the conduction-band bottom, at a charge of 0. Methods can differ by half an eV or more on such a carrier, even on one structure."]}, "run_times": {"this_property": ["Our DFT code, r²SCAN DFPT permittivity and Born charges with their ground state (10 atoms, 4×4×4 k-mesh, further k-points of its own for the field's response): 14 s on 4 vCPUs (Intel Xeon).", "Our DFT code, RPA@r²SCAN dielectric matrix at one q-point with its ground state (10 atoms, 4 k-points, 1,117 empty bands, 150 eV screening cutoff): 13 s on 16 vCPUs (Intel Xeon).", "Our DFT code, DD-RSH-CAM single point (10 atoms, 4×4×4 k-mesh): 14 s on 16 vCPUs (Intel Xeon).", "Our DFT code, r²SCAN single point (10 atoms, 4×4×4 k-mesh): 4 s on 4 vCPUs (Intel Xeon 6975P-C).", "Our DFT code, HSE06 single point (10 atoms, 4×4×4 k-mesh): 14 s on 16 vCPUs (Intel Xeon).", "Our DFT code, r²SCAN single point with band energies (10 atoms, 5×5×5 k-mesh, bands at 4 k-points): 8 s on 4 vCPUs (Intel Xeon).", "Our DFT code, r²SCAN DFPT Γ-point phonons, permittivity and Born charges with their ground state (10 atoms, 4×4×4 k-mesh, further k-points of its own for the field's response): 56 s on 4 vCPUs (Intel Xeon).", "pydefect, finite-size charge corrections, 15 runs: 2 to 3 s each on 4 vCPUs, summing to 37 s.", "Its runs, timed or not, include those on the perfect crystal, and the semilocal search for the defect's structures."]}}